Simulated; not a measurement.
{"formula": "HfPdPtCu", "space_group": "I-4m2", "property": "optical response and colour of a metal", "method": {"name": "r²SCAN", "program": "dft", "known_error": "In our tests on 21 metals, its reflectance near 633 nm missed the measured one by 4 percentage points in the median, but by 19 to 28 in copper, TiN and AuAl₂, and in an earlier test by 38 in VN."}, "notes": ["The spectrum is that of independent particles, without local fields or spin–orbit coupling. The free electrons' damping isn't calculated, but taken as 0.1 eV. The transitions between bands are smeared by 0.1 eV, and their lifetimes, which would smooth peaks and dips, are left out.", "A reflectance is a flat surface's at normal incidence, and the colour is that of its mirror reflection in daylight. They and ε are means over polarisations. The film is free-standing and has that mean ε, and the sunlight is AM1.5G. The sphere is far smaller than the wavelength, and a value for a range is a mean over photon energy. The dip is the lowest clear local minimum from 390 to 750 nm, and its place is only rough.", "r²SCAN puts the filled d bands of Cu too high, so any transitions from them begin too low, in a true metal by some tenths of an eV.", "The lowest plasmon is taken as the first energy at which ε₁ rises through zero with an ε₂ under 2, or under 5 if that zero is sharp. The strongest peak of energy loss can lie far higher. Over 8 eV ε₁ often grazes zero, so the plasmon can be many eV wide, and another zero could have counted. Its energy hasn't been tested against measurement."], "structure": {"cell": {"a": 3.991, "c": 7.715}, "sites": [["Hf", "2a", 0, 0, 0], ["Pd", "2c", 0, 0.5, 0.25], ["Pt", "2d", 0, 0.5, 0.75], ["Cu", "2b", 0, 0, 0.5]], "relaxed_in": "r²SCAN", "starting_structure": "a calculated one from the Open Quantum Materials Database"}, "values": {"unscreened_plasma_energy_of_free_electrons_eV": 4.79, "least_unscreened_plasma_energy_over_polarisations_eV": 4.17, "polarisation_of_plasmon_and_onset": "along c", "lowest_plasmon_eV": 10.92, "interband_onset_eV": 0.34, "reflectance_percent": {"450 nm": 54, "550 nm": 49, "633 nm": 52, "650 nm": 53}, "permittivity_at_633_nm": {"ε1": 5.0, "ε2": 24}, "dip_in_reflectance": {"wavelength_nm": 560, "reflectance_percent": 49}, "interband_ε2": {"0.5 eV": 1.7, "0.75 eV": 3.8, "1 eV": 7.6, "1.25 eV": 13, "1.5 eV": 26, "2 eV": 23, "3 eV": 18, "5 eV": 10}, "colour_CIELAB": {"L*": 76, "a*": 2, "b*": -3, "C*": 4}, "sunlight_absorbed_by_an_opaque_piece_percent": 47, "daylight_through_a_10_nm_film_percent": 21, "width_of_hyperbolic_range_eV": 0.18, "absorption_of_a_small_sphere_in_water_um2_per_um3": {"400 to 700 nm": 11, "700 to 1350 nm": 4.4}, "mean_interband_ε2_from_800_to_2500_nm": 10}, "ground_state": {"method": "r²SCAN", "program": "dft", "energy_above_hull_meV_per_atom": 15, "magnetic_order": "none"}, "notes_on_the_results": {"notes": ["The free electrons' plasma energy is 4.79 eV (4.2 across c and 5.8 along c). The plasmon is given for light polarised along c, where the crystal conducts best. That polarisation's ε₁ first rises through zero at 1.11 eV, but with an ε₂ of 6.9 that is too damped to count as a plasmon. The lowest zero that is sharp, or has little loss, is the plasmon at 10.92 eV.", "Up to 8 eV, the mean ε₂ of the transitions between bands has a local peak of 31 at 1.7 eV. For light polarised along c, the ε₂ of the transitions between bands first reaches 1 at 0.34 eV. A clear window, in which it stays under 1 just above the plasmon, is looked for only where the plasmon lies under 5 eV.", "At 633 nm, by axis, ε is 4.0 + 30i across c and 7.1 + 13i along c. Depending on the polarisation, it reflects 58% across c and 41% along c, a contrast of 17 points.", "Between 0.5 and 5 eV, a small sphere of it in water absorbs with its most prominent peak at 1.06 eV, where its cross-section for each volume is 7.4 μm² per μm³ and ε is −3.5 + 6.3i for the polarisation that absorbs most. By 5 eV that cross-section has risen further, to 48. The sphere's plasmon needs ε₁ near −3.5 and a small ε₂.", "From 0.84 eV to 1.02 eV the crystal is hyperbolic: ε₁ is negative for one polarisation and positive for another, and in both larger in size than ε₂. The loss matters least at 0.99 eV, where ε is 17 + 12i across c and −9.2 + 6.1i along c. Its lower end is set by the positive ε₁, and just beyond it ε is 9.7 + 9.9i across c. Its upper end is set by the negative ε₁, and just beyond it ε is −5.9 + 6.1i along c."]}, "run_times": {"this_property": ["r²SCAN single point with independent-particle optics (4 atoms, 972 k-points, 486-point k-mesh for the optics, 76 bands, k·p interpolation between the k-points): 26 s on 4 vCPUs (AMD EPYC)."]}}